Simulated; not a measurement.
{"formula": "LaInO3", "space_group": "P6_3/mmc", "property": "surface energy and band edges", "of": {"face": "(1 1 -2 0)", "termination": "LaInO3, with LaInO3 at 1.92 Å beneath it as cut"}, "method": {"name": "r²SCAN on a slab, with HSE06 for the band edges that are marked so", "program": "dft", "known_error": "In our tests on ten faces, ionisation energies were on average 0.4 eV off in HSE06 and 0.8 in r²SCAN, and up to 1.1 and 1.7 too low (MgO), and seven faces' affinities 0.3 and 0.4 eV off on average, and up to 0.9 and 1.2; the surface energy is untested."}, "notes": ["The band edges are the crystal's own, and leave out the face's states in the gap.", "The cut breaks 9.8 La–O (2.43 Å) and 4.9 In–O (2.22 Å) bonds per nm², for the two new faces together.", "The slab is bare and stoichiometric. A learned potential (PET-OMat) chose its cut and starting positions, from which r²SCAN relaxed it, with its middle held. A reconstruction may have been missed.", "The remaining notes are on the crystal's structure and ground state.", "The gap in r²SCAN is typically 20 to 30% too narrow, by our tests."], "structure": {"cell": {"a": 3.837, "c": 12.318}, "sites": [["La", "2a", 0, 0, 0], ["In", "2c", "1/3", "2/3", 0.25], ["O", "2b", 0, 0, 0.25], ["O", "4f", "1/3", "2/3", 0.0818]], "relaxed_in": "r²SCAN", "starting_structure": "a calculated one from the Alexandria database", "slab": {"atoms": 90, "thickness_A": 17.3, "surface_cell": {"a": 6.65, "b": 12.32, "gamma": 90.0}}}, "values": {"surface_energy_J_per_m2": 0.99, "ionisation_energy_eV": 5.61, "electron_affinity_eV": 2.89, "ionisation_energy_hse06_eV": 6.22, "electron_affinity_hse06_eV": 2.59, "gap_at_face_eV": 2.33, "filled_surface_states_above_valence_top_eV": 0.39, "tensile_surface_stress_averaged_over_directions_N_per_m": 0.6, "outer_atoms_move_out_from_slab_middle_A": {"La": -0.07, "O": {"least": -0.15, "greatest": -0.02}, "In": -0.32}}, "ground_state": {"method": "r²SCAN", "program": "dft", "energy_above_hull_meV_per_atom": 30, "magnetic_order": "none"}, "notes_on_the_results": {"notes": ["The remaining notes are on the crystal's structure and ground state.", "The crystal lies 30 meV per atom above another structure of this formula, a measured one (COD 2013696) in space group Pnma."]}, "run_times": {"this_property": ["The learned potential PET-OMat, first guess at the structure, which DFT may not use (10 atoms): 10 s on 4 vCPUs (AMD EPYC).", "The learned potential PET-OMat, screening and relaxations of candidate slabs, 3 runs (at most 128 atoms): from 84 s (1 face) to 4.5 min (13 faces) on 16 vCPUs, summing to 8.0 min.", "r²SCAN relaxation in a fixed cell, 6 runs (cell with vacuum): from 32 s (40 atoms, 10 k-points, 5 steps) to 2.2 min (120 atoms, 6 k-points, 6 steps) on 16 vCPUs, summing to 6.1 min.", "r²SCAN single point, 8 runs: from 13 s (10 atoms, 96 k-points) to 2.4 min (10 atoms, 1,575 k-points) on 4 vCPUs (Intel Xeon), summing to 5.6 min.", "r²SCAN single point, 8 runs (cell with vacuum): from 23 s (80 atoms, 2 k-points) to 4.2 min (60 atoms, 75 k-points) on 16 vCPUs, summing to 9.9 min.", "r²SCAN single point with band energies, 3 runs (cell with vacuum): from 85 s (60 atoms, 12 k-points, bands at 21 k-points) to 3.1 min (120 atoms, 6 k-points, bands at 17 k-points) on 16 vCPUs (Intel Xeon), summing to 6.3 min.", "r²SCAN single point with band energies (10 atoms, 72 k-points, bands at 1 k-point): 5 s on 4 vCPUs (AMD EPYC).", "HSE06 single point with band energies (10 atoms, 72 k-points, bands at 1 k-point): 16 s on 16 vCPUs (AMD EPYC).", "HSE06 single point, 3 runs (cell with vacuum): from 73 s (60 atoms, 2 k-points) to 3.5 min (80 atoms, 2 k-points) on 16 vCPUs (Intel Xeon), summing to 6.2 min.", "Together these used 10 vCPU-hours.", "These runs were for 4 cuts of its faces together."]}}